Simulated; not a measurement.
{"material": "amorphous Zr₇₉Si₂₁ oxide", "family": "optical oxide films and glasses", "design": {"base": "Zr", "second": "Si", "second_percent": 21, "third": null, "third_percent": 0, "fourth": null, "fourth_percent": 0}, "nominal_atomic_percent": {"O": 66.67, "Si": 7.0, "Zr": 26.33}, "method": "One cell of this glass, which learned potentials quenched from the melt and DFT then relaxed. One cell's values scatter about the glass's. Springs kept the hot anions from pairing. So fast a quench leaves more disorder than a real glass has, and the composition may really crystallise or unmix. VASP then calculated the cells in r²SCAN+rVV10 at one k-point, without spin. A cell counts as relaxed if no force is over 0.15 eV/Å. A learned potential proposes how the ions follow a strain or a field, and directions in which it slides are pinned. That can leave one cell's modulus a fifth too high. The moduli are Voigt's averages, an upper bound. Neighbours are counted within 1.32 times the cation's usual distance to its three nearest anions, and their means are over the cations. The mean bond length averages each kind of bond's median. The formation energy is from the elements' crystals and molecules, whose runs had their own cutoff and k-meshes, with no correction. The electrons' responses are plain r²SCAN's. The spectrum is of independent electrons on a finer mesh, with the empty bands raised by HSE06's shift. Tauc's line is fitted where α is 30,000 to 200,000 per cm, and no gap is given where it ends well below the cells' lowest transitions. The index is at 633 nm, from ε∞ in a finite field, with that spectrum's dispersion.", "check_against_measurements": {"summary": "Against measurements on dense films and bulk glasses of oxides and oxynitrides, this method's mean error, and its root-mean-square error in a change, were: density 1% low and 5% (45 cases); Young's modulus 18% low and 21% (29 cases); index 1% high and 3% (34 cases); dielectric constant κ 3% low and 37% (76 cases); Tauc gap 13% low and 23% (31 cases, and 1 with no value). Over amorphous materials of all sorts, they were 1% high and 2% for 50 bond lengths, and 1% high and 13% for 53 coordination numbers. No formation energy or thermal conductivity was compared.", "properties": {"density": {"bar": "met", "least_change_taken_as_resolved": "12%"}, "Young's modulus": {"bar": "missed, with an error in a change of 21% (23% among films), against a bar of 11% and 64% for predicting no change", "least_change_taken_as_resolved": "26%"}, "refractive index": {"bar": "missed, with an error in a change of 4.1% among films, against a bar of 3.5% and 19% for predicting no change", "least_change_taken_as_resolved": "7%"}, "dielectric constant κ": {"bar": "missed, with an error in a change of 37% (45% among films), against a bar of 15% and 90% for predicting no change", "least_change_taken_as_resolved": "57%"}, "Tauc gap": {"bar": "missed, with an error in a change of 23%, against a bar of 9% and 39% for predicting no change", "least_change_taken_as_resolved": "26%"}, "mean bond length": {"bar": "missed, with an error in a change of 2.7% among films, against a bar of 2% and 22% for predicting no change", "least_change_taken_as_resolved": "4%"}, "mean coordination number": {"bar": "missed, with an error in a change of 13% (15% among films), against a bar of 10% and 69% for predicting no change", "least_change_taken_as_resolved": "17%"}}}, "known_limit": "In the comparison with measurements, five of nine films with much La or Zr had a calculated κ of 1.6 to 1.8 times the measured one, though two of LaLuO₃ had a third too little. So a rise in κ that comes from adding either may not be real.", "atoms_in_the_cell": {"O": 66, "Si": 7, "Zr": 26}, "density_g_per_cm3": 4.947, "youngs_modulus_gpa": 136.887, "mean_coordination": 5.909, "mean_bond_length_angstrom": 2.06, "formation_energy_ev_per_atom": -3.498, "bulk_modulus_gpa": 99.315, "shear_modulus_gpa": 53.881, "failures": [], "structure_from_the_learned_potential": {"cubic_cell_side_angstrom": 10.736, "positions_angstrom": {"O": [[3.075, 10.353, 3.124], [7.397, 4.063, 5.372], [2.565, 4.635, 9.632], [2.414, 4.878, 6.731], [9.043, 6.819, 0.775], [10.025, 9.074, 6.888], [7.988, 3.856, 9.557], [4.781, 8.665, 4.029], [6.306, 0.169, 10.325], [2.915, 9.663, 8.192], [4.874, 2.619, 5.689], [1.085, 5.604, 3.902], [6.288, 5.258, 1.056], [4.726, 5.905, 9.663], [0.453, 10.097, 8.862], [0.081, 4.2, 5.823], [7.853, 8.561, 8.081], [1.1, 5.387, 1.486], [2.198, 6.973, 8.499], [9.464, 7.044, 4.271], [2.171, 2.493, 1.366], [1.822, 9.056, 5.686], [3.783, 7.223, 6.046], [4.912, 0.056, 5.064], [2.959, 2.616, 8.105], [8.782, 9.288, 10.458], [3.775, 4.405, 1.409], [0.105, 1.665, 7.535], [1.409, 10.682, 0.936], [2.523, 7.224, 0.342], [7.608, 1.337, 4.744], [3.533, 0.875, 9.836], [7.803, 2.781, 1.2], [10.388, 1.781, 1.74], [4.081, 9.108, 0.502], [8.54, 5.973, 6.524], [3.991, 6.827, 2.572], [5.664, 10.666, 2.404], [6.384, 2.47, 8.026], [9.495, 2.892, 4.148], [9.174, 5.029, 2.64], [3.472, 4.533, 4.38], [8.221, 0.52, 7.041], [8.337, 10.533, 2.147], [5.727, 3.44, 2.926], [0.996, 1.994, 10.017], [7.297, 6.149, 8.895], [2.009, 2.366, 4.179], [8.888, 3.261, 7.274], [10.497, 0.415, 4.695], [0.252, 4.875, 8.327], [5.314, 7.779, 7.956], [6.082, 6.289, 4.183], [6.254, 7.897, 2.005], [10.564, 7.503, 9.402], [5.278, 2.906, 0.174], [5.39, 4.989, 6.868], [0.175, 8.288, 1.128], [5.501, 10.436, 7.541], [6.92, 8.629, 5.575], [6.193, 8.256, 10.213], [0.695, 6.763, 6.364], [8.879, 1.305, 9.569], [2.382, 0.938, 6.3], [1.455, 8.103, 3.204], [10.207, 4.399, 10.594]], "Si": [[4.656, 10.269, 3.543], [5.373, 7.344, 3.242], [0.95, 1.484, 0.879], [5.366, 3.974, 1.46], [0.804, 5.187, 6.859], [6.742, 7.632, 8.806], [9.777, 8.05, 10.711]], "Zr": [[7.298, 4.553, 7.589], [9.981, 3.044, 8.995], [5.105, 8.887, 6.188], [5.538, 4.407, 4.709], [2.192, 8.947, 1.462], [9.18, 4.853, 4.741], [7.002, 2.068, 9.923], [8.613, 1.676, 2.719], [3.894, 6.011, 7.883], [9.479, 1.757, 5.886], [8.699, 7.874, 6.007], [4.613, 6.979, 0.532], [6.314, 1.201, 6.302], [1.17, 8.51, 7.714], [10.59, 6.681, 2.528], [9.157, 10.202, 8.506], [6.936, 9.663, 1.129], [2.202, 4.115, 2.846], [8.405, 4.801, 0.73], [2.945, 2.952, 5.969], [1.663, 0.195, 4.626], [1.916, 0.839, 8.339], [4.587, 9.99, 9.428], [2.143, 7.136, 4.845], [1.12, 5.842, 10.147], [3.236, 2.942, 10.304]]}}, "structure_relaxed_by_dft": {"cubic_cell_side_angstrom": 10.675, "positions_angstrom": {"O": [[3.081, 10.267, 3.028], [7.385, 4.115, 5.296], [2.559, 4.587, 9.659], [2.605, 4.823, 6.858], [8.913, 6.811, 0.79], [10.01, 9.021, 6.768], [7.979, 3.844, 9.481], [4.866, 8.781, 4.064], [6.262, 0.163, 10.255], [3.006, 9.548, 7.923], [4.72, 2.728, 5.71], [0.833, 5.493, 3.911], [6.258, 5.206, 1.095], [4.763, 5.886, 9.627], [0.573, 9.84, 8.845], [0.503, 3.913, 5.884], [7.863, 8.587, 8.068], [1.042, 5.391, 1.513], [2.198, 6.911, 8.476], [9.319, 7.09, 4.227], [2.216, 2.491, 1.28], [1.907, 8.956, 5.521], [3.754, 7.216, 6.025], [4.791, 0.237, 5.012], [2.811, 2.527, 8.035], [8.792, 9.283, 10.384], [3.769, 4.604, 1.49], [10.591, 1.321, 7.602], [1.355, 10.601, 1.019], [2.555, 7.108, 0.368], [7.566, 1.362, 4.689], [3.447, 0.742, 9.738], [7.721, 2.738, 1.208], [10.349, 1.862, 1.74], [4.065, 9.003, 0.481], [8.675, 5.928, 6.488], [3.798, 7.017, 2.753], [5.67, 0.02, 2.348], [6.368, 2.542, 7.972], [9.515, 2.882, 4.185], [9.069, 4.991, 2.677], [3.296, 4.731, 4.347], [8.105, 0.509, 6.995], [8.34, 10.448, 2.156], [5.586, 3.376, 2.956], [0.966, 1.909, 9.939], [7.27, 6.161, 8.766], [2.047, 2.325, 4.005], [8.964, 3.266, 7.135], [10.381, 0.375, 4.523], [0.305, 4.794, 8.313], [5.261, 7.913, 8.016], [5.968, 6.293, 4.188], [6.152, 7.854, 2.025], [10.416, 7.323, 9.286], [5.173, 2.903, 0.197], [5.46, 5.069, 6.828], [0.218, 8.167, 1.014], [5.433, 10.536, 7.505], [6.742, 8.59, 5.718], [6.246, 8.181, 10.229], [0.811, 6.592, 6.263], [8.789, 1.308, 9.555], [2.161, 0.94, 6.19], [1.35, 8.014, 3.176], [10.156, 4.324, 10.576]], "Si": [[4.649, 10.334, 3.493], [5.289, 7.406, 3.312], [0.956, 1.473, 0.886], [5.28, 3.956, 1.494], [0.989, 5.084, 6.9], [6.747, 7.656, 8.772], [9.704, 7.972, 10.584]], "Zr": [[7.343, 4.569, 7.501], [9.925, 3.004, 8.96], [4.872, 8.99, 6.204], [5.501, 4.408, 4.726], [2.197, 8.844, 1.46], [9.363, 4.79, 4.775], [6.929, 2.08, 9.894], [8.582, 1.644, 2.742], [3.974, 6.058, 7.84], [9.415, 1.628, 5.857], [8.567, 7.868, 5.977], [4.594, 6.841, 0.604], [6.229, 1.295, 6.274], [1.226, 8.368, 7.515], [10.408, 6.708, 2.521], [9.217, 10.214, 8.445], [6.921, 9.596, 1.121], [2.13, 4.088, 2.764], [8.36, 4.751, 0.778], [2.734, 2.95, 5.867], [1.616, 0.097, 4.491], [1.891, 0.693, 8.241], [4.608, 9.852, 9.363], [2.246, 6.916, 4.63], [1.104, 5.814, 10.117], [3.191, 2.838, 10.099]]}}, "run_times": ["melt and quench on the learned potential PET-MAD-S 1.6 (with VASP's single points, to correct its pressure), 6 runs (99 to 102 atoms): 4,389 to 5,140 s each on 4 vCPUs (AMD EPYC).", "r²SCAN+rVV10 relaxation in VASP, 6 runs (99 to 102 atoms): 283 to 779 s each on 16 vCPUs (AMD EPYC, Intel Xeon).", "r²SCAN response to a field in VASP, 4 runs (99 to 102 atoms): 1,019 to 2,100 s each on 16 vCPUs (AMD EPYC, Intel Xeon).", "r²SCAN+rVV10 force constants in VASP, 4 runs (99 to 102 atoms): 545 to 662 s each on 16 vCPUs (AMD EPYC).", "r²SCAN+rVV10 elastic constants in VASP, 6 runs (99 to 102 atoms): 671 to 1,063 s each on 16 vCPUs (AMD EPYC, Intel Xeon).", "HSE06 levels in VASP, 4 runs (99 to 102 atoms): 250 to 299 s each on 16 vCPUs (AMD EPYC).", "r²SCAN optical spectrum in VASP, 4 runs (99 to 102 atoms): 517 to 1,470 s each on 16 vCPUs (AMD EPYC)."]}